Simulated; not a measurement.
{"formula": "Nb5W2", "space_group": "I4/mmm", "property": "plasma frequency and Fermi velocity", "method": {"name": "r²SCAN", "program": "The DFT code and BoltzTraP2 26.3.1", "known_error": "In our tests on 28 metals, its plasma frequencies missed the measured ones by 13% in the median and were mostly too high, most of all in the magnets Fe and FeSn, at 1.7 and 2.6 times the measured."}, "notes": ["BoltzTraP2 interpolated the bands from 1003 irreducible k-points. The sums over the Fermi surface are at 300 K, without spin–orbit coupling. The plasma frequency is Drude's, unscreened. All electrons are taken to have one mean free path λ, which isn't calculated. Correlations that make electrons heavier are left out."], "structure": {"cell": {"a": 3.246, "c": 22.97}, "sites": [["Nb", "2a", 0, 0, 0], ["Nb", "4e", 0, 0, 0.1459], ["Nb", "4e", 0, 0, 0.4272], ["W", "4e", 0, 0, 0.2833]], "relaxed_in": "r²SCAN", "starting_structure": "a calculated one from the Alexandria database"}, "values": {"plasma_frequency_eV": 7.28, "rms_fermi_velocity_1e5_m_per_s": 6.03, "resistivity_times_mean_free_path_1e-16_ohm_m2": 6.15, "lowest_plasma_frequency_eV": 6.14, "highest_plasma_frequency_eV": 7.79, "resistivity_times_mean_free_path_along_best_axis_1e-16_ohm_m2": 5.33, "resistivity_times_mean_free_path_along_worst_axis_1e-16_ohm_m2": 8.87}, "ground_state": {"method": "r²SCAN", "program": "dft", "energy_above_hull_meV_per_atom": 19, "magnetic_order": "none"}, "notes_on_the_results": {"notes": ["The plasma frequency is 7.79 eV in the ab plane and 6.14 along c, with a root mean square of 7.28.", "The resistivity times λ is 5.33 × 10⁻¹⁶ Ω m² in the ab plane and 8.87 along c, with a harmonic mean of 6.15."]}, "run_times": {"this_property": ["r²SCAN single point with band energies, 2 runs (7 atoms, 400 k-points): 13 s (bands at 72 k-points) and 17 s (bands at 157 k-points) on 4 vCPUs (AMD EPYC).", "r²SCAN single point with band energies, 5 runs (7 atoms, 400 k-points): from 9 s (bands at 320 k-points) to 11 s (bands at 1,003 k-points) on 16 vCPUs (AMD EPYC), summing to 52 s.", "BoltzTraP2, band interpolation and Boltzmann transport, 4 runs (7 atoms, 10 bands): from 11 s (72 irreducible k-points) to 15 s (1,003 irreducible k-points) on 4 vCPUs (Intel Xeon), summing to 52 s.", "Together these used 19 vCPU-minutes."]}}